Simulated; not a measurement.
{"fragment": "SiH2Cl2", "formula": "SiH2Cl2", "covered_by": "PF3*, 5 in the cell, or 4.3 a nm²", "face": "CoSi(100)", "about": "Part of a network of reactions for the thermal atomic layer deposition of CoSi on itself. The slab was cut from the crystal at rev-vdW-DF2's lattice (a = 4.419 Å), and is 7.5 Å thick, with its lowest 50% of atoms held and Co and Si outermost. In rev-vdW-DF2 it had the lowest surface energy, by only 1 to 3%, of 29 endings of 6 low-index faces that aren't polar, each in its smallest cell, at chemical potentials midway between those of the film's equilibria with its two neighbouring solids. In rev-vdW-DF2's tests of this slab with Cl, CO and an adatom, a finer k-mesh than the energies' moved an energy of adsorption by up to 0.008 eV (0.5%), a wider cell (where the site was the same) by 0.005 eV (0.3%), and more held layers by 0.01 eV (0.7%), where the percentages are of those energies' mean size. The clean slab has no moment in rev-vdW-DF2, but r²SCAN+rVV10 has a magnetic state that is 20 meV an atom lower, which isn't used.", "method": "Plane-wave PAW DFT in our DFT code. rev-vdW-DF2 made the structures and vibrations, from starts that learned potentials proposed, and r²SCAN+rVV10, optB88-vdW and RPBE are single points on those structures. optB88-vdW is close kin to rev-vdW-DF2, so their agreement shows little. RPBE has no dispersion, so it binds large fragments too weakly, to the slab and to each other. A star marks what is adsorbed. Energies are electronic, with no zero-point energy unless they say so. PET-MAD ran with D3 dispersion. The slab is Co48Si48, with its lowest 48 atoms held, in a cell of 1.17 nm² by 27.5 Å, with a dipole correction. Its k-mesh is 2×2 shifted for structures and 3×3 for energies, which are extrapolated from a Gaussian smearing of 0.2 eV. Each energy had a search for lower electronic states. rev-vdW-DF2's also tested for a magnet, and the other methods have spin only where it found one. In a bond or a structure the slab's atoms are marked (s) and the layer's (l), and z is from the slab's highest atom under the layer alone. Atoms count as bonded within 1.22 times the sum of their covalent radii plus 0.1 Å, and hollows of different stacking aren't told apart. Wavenumbers are with the slab held still, so by the reduced mass the stretch of a bond to one of its atoms is too low, by up to about half where that atom is much the lighter. The layer is held still too, so the stretch of a heavy atom's bond to one of its light atoms can be several times too low. The layer's copies are spectators, and whatever the equation names is added to them. Every structure has that same count, which stay whole on the slab but are arranged anew, and its energy is taken against the layer alone, as its own search arranged it, which needn't be the lowest way. What is added can squeeze the spectators into the rest of a small cell, which can cost more than on a wide face at this coverage. Only a metal atom that is added, bare or in a complex, may bond to spectators, and not if one of its ligands is their like. Any other bond to one counts as another species, and so as another step. Whether such a layer would form, or last at a process's temperature, isn't tested here.", "the_layer_alone_in_rev-vdW-DF2": {"copies_by_their_bonds": {"P to 1 Co": 5}}, "known_errors": ["Against 9 binding energies of H, O and small molecules on Ru, Rh and Ir, derived from measurements, the mean absolute error was 0.33 eV (29% of the mean size) in rev-vdW-DF2, 0.49 (43%) in r²SCAN+rVV10, 0.33 (29%) in optB88-vdW and 0.29 (25%) in RPBE. In rev-vdW-DF2, all of them were too strong. RPBE's error is mostly that of NH₃ and two alkanes, which it binds too weakly or not at all. In rev-vdW-DF2, 7 differences between them of over 0.2 eV (0.61 on average) were 25% off, and 100% had the right sign. So rev-vdW-DF2 missed our pass mark (0.2 eV and 25%, with differences under 50% off and 85% right in sign). Trends between faces are barely tested. No measured case had a halogen, a precursor or a large ligand, or was on Mo or a compound.", "That check is of clean faces. Among spectators only two values were checked, water's binding among O on Ru and CO's barrier to burning among O on Rh (with 0.44 of a layer, against the measured 0.5), and the mean absolute error was 0.18 eV (20% of the mean size) in rev-vdW-DF2, 0.33 (37%) in r²SCAN+rVV10, 0.18 (21%) in optB88-vdW and 0.27 (30%) in RPBE. These are too few for a pass.", "A lower arrangement may exist. A fragment that is no step's reactant has seldom had such a start.", "Of 161 random states and tops on covered faces, a search twice as long from another seed found one lower by over 0.1 eV for 29 (18%), by 1.12 eV at most, and only a higher one for 25. It found one for 1 of the 2 that had none.", "In 14 random cases with no spin in the narrower cells, VASP's r²SCAN+rVV10 gave the saddles' heights over their two ends within 0.008 eV of this program's on average (1.0% of their mean size), and 0.04 eV at worst."], "search": "The learned potential PET-MAD relaxed 56 starts, and then 32 changes to the lowest. The starts brought the free molecule down onto the layer or into a hole in it, or took its poses from the clean face, so a lower form may lie behind a barrier. Some were set aside, as a spectator rose out of contact with the slab (11 starts); it broke up (2 starts). Another learned potential relaxed the lowest again. DFT relaxed 6 of the proposed structures.", "reaction": "SiH2Cl2(g) → SiH2Cl2*", "its_energy_eV": {"covered": {"rev-vdW-DF2": -0.89, "r²SCAN+rVV10": -1.15, "optB88-vdW": -0.9, "RPBE": 0.59, "range": "1.74 eV, 197% of their mean size (0.26 eV without RPBE)", "signs": "differ, but only by RPBE's"}, "clean": {"rev-vdW-DF2": -1.66, "r²SCAN+rVV10": -1.88, "optB88-vdW": -1.6, "RPBE": -0.72}}, "rise_from_the_clean_face_eV": {"rev-vdW-DF2": 0.78, "r²SCAN+rVV10": 0.73, "optB88-vdW": 0.7, "RPBE": 1.3, "range": "0.60 eV, 68% of their mean size (0.08 eV without RPBE)", "signs": "agree"}, "entrance": "PET-MAD pressed the molecule through the layer onto the slab and lifted it off in several ways, and DFT relaxed only the highest point of the lowest one or two, with the height of its centre held and springs that keep its bonds from stretching far, which can raise it. A point whose layer then moved by over 0.8 Å is passed over, so the easiest way in may be lower. It lay 4.8 Å from the slab, and at -0.19 eV against the free molecule in rev-vdW-DF2. So no clear barrier over the gas was seen, but the potential may hide one further in. The layer moved by up to 0.4 Å in that relaxation, so a point further in may lie higher.", "in_rev-vdW-DF2": {"bonded": "Si to 1 Co; H to 1 Co", "bonded_on_the_clean_face": "Si to 1 Co; H to 1 Co; Cl to 1 Co", "bonds_to_the_slab_Å": {"Si2–Co(s)": [2.28], "H4–Co(s)": [1.52]}, "own_bonds_Å": {"Cl1–Si2": 2.11, "Si2–H3": 1.48, "Si2–H4": 1.79, "Si2–Cl5": 2.08}, "bader_charge_e": -0.02, "bader_charges_e": {"Cl1": -0.7, "Si2": 2.27, "H3": -0.61, "H4": -0.28, "Cl5": -0.7}, "work_function_eV": {"the_layer_alone": 5.52, "with_it": 5.68}, "wavenumbers_cm-1": "64 81 111 114 132 206 293 378 454 509 752 787 881 1880 2181", "to_the_nearest_spectators_Å": ["Cl1–F(l) 2.88", "H3–F(l) 2.92", "Cl5–F(l) 3.02"], "structure_Å": "Cl1 0.00 0.00 2.66; Si2 -0.62 1.95 2.16; H3 -2.10 1.94 2.29; H4 0.63 2.89 1.28; Cl5 -0.05 3.03 3.84; Co(s) -0.03 2.39 0.00; F(l) -0.20 -2.85 3.03; F(l) -4.96 1.96 2.84; F(l) 2.60 3.88 2.65"}, "doubts": ["Some of these results are doubtful; see the notes after them."], "notes_on_the_results": {"doubts": ["In rev-vdW-DF2 1 of 3 starts of SiH2Cl2* on the clean face didn't stay as they were. The lowest of those became SiHCl2* + H*, 0.18 eV above the given state, which may be short-lived.", "On PET-MAD 21 of 112 starts of SiH2Cl2* on the clean face broke up, so it may split as it lands. Its state is only the lowest that stayed whole."]}, "run_times": ["a search for a fragment's layers with the learned potential PET-MAD (132 atoms): 3,594 s on 16 vCPUs (AMD EPYC).", "anneals by molecular dynamics, and relaxations with a learned potential, and not DFT (116 atoms): 90 s on one shared H100.", "relaxations with a learned potential, and not DFT, 2 runs (116 to 121 atoms): 2 s each on one shared H100.", "rev-vdW-DF2 relaxation of a slab in our DFT code, 11 runs (116 to 121 atoms): 102 to 340 s each on 16 vCPUs (AMD EPYC, Intel Xeon).", "rev-vdW-DF2 single point on a slab in our DFT code, with a search for lower electronic states, 6 runs (116 to 121 atoms): 48 to 1,057 s each on 16 vCPUs (AMD EPYC, Intel Xeon).", "a search for a fragment's poses with the learned potential PET-MAD (101 atoms): 979 s on 16 vCPUs (AMD EPYC).", "a search for a fragment's poses among spectators with the learned potential PET-MAD (121 atoms): 910 s on 16 vCPUs (AMD EPYC).", "r²SCAN+rVV10 single point on a slab in our DFT code, with a search for lower electronic states, 3 runs (116 to 121 atoms): 191 to 554 s each on 16 vCPUs (AMD EPYC, Intel Xeon).", "optB88-vdW single point on a slab in our DFT code, with a search for lower electronic states, 3 runs (116 to 121 atoms): 100 to 125 s each on 16 vCPUs (Intel Xeon).", "RPBE single point on a slab in our DFT code, with a search for lower electronic states, 3 runs (116 to 121 atoms): 62 to 180 s each on 16 vCPUs (AMD EPYC, Intel Xeon).", "rev-vdW-DF2 force constants of an adsorbate by finite differences in our DFT code (121 atoms): 499 s on 16 vCPUs (AMD EPYC).", "rev-vdW-DF2 relaxation with a molecule's height held in our DFT code, with the learned potential PET-MAD choosing the steps, 2 runs (121 atoms): 271 to 393 s each on 16 vCPUs (Intel Xeon)."]}